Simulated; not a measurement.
{"formula": "BiGa2CrO6", "space_group": "C2/c", "property": "orbital make-up of the electronic states", "method": {"name": "r²SCAN+U (U = 1 eV on Cr), with Löwdin's projections of the states", "program": "our DFT code", "known_error": "In our tests on eleven compounds of Cr to Ni, VASP's U, which acts on other orbitals than our DFT code's, gave the d states 1 to 9 points more of the valence edge, in one made the lowest empty state another band's, and moved the d states' centre up by up to 0.4 eV and the anion's p down by up to 0.6 in the five where those were compared, while another choice of orbitals often changes a share by 10 to 60% of itself."}, "notes": ["Our DFT code projects the states on free atoms' orbitals, made orthogonal by Löwdin's method, and our own script averages over energy, so counts and shares are approximate.", "A shell's centre is the mean energy of the middle 80% of its filled states, over all its element's atoms, and its marks are the means around their 10% and 90% points. Its count includes its share of the bonds, so a formally empty shell has one too.", "What a shell has below the lowest energy that is counted, as in the 2s bands of N, O and F, is left out, so its count can be short.", "Energies are from the valence-band top, and states are counted down to −12 eV, or −17 for Bi 6s and Ga 4s. A shell may have gaps between its marks, so its centre is a mean and needn't be a level. Weight in a distant band can pull a mark far out, and the centre too.", "The U lowers the filled states of the shell that it acts on and raises the empty ones, so these figures depend on its size.", "The shares of the highest filled and the lowest empty state are means over any states that are degenerate with them. Those within 0.3 eV can differ, since a flatter band nearby can outweigh that state.", "The rest of the states lies in shells that aren't named, such as most elements' outer s, or in no orbital, as between the atoms. Most metals' empty p shells aren't projected on, so their neighbours' counts and shares take in part of that weight.", "These states are calculated without spin–orbit coupling, which would split Bi 6p.", "The remaining notes are on the crystal's structure and ground state.", "In our tests on oxides, the gap in r²SCAN with a U missed measured ones by 0.5 eV on average, and was about as often too wide as too narrow.", "r²SCAN+U can choose the wrong magnetic order, or give one to a crystal that really has none."], "structure": {"cell": {"a": 9.449, "b": 9.845, "c": 5.391, "beta": 96.79}, "sites": [["Bi", "4e", 0, 0.1133, 0.25], ["Ga", "8f", 0.1855, 0.4068, 0.3105], ["Cr", "4e", 0, 0.7082, 0.25], ["O", "8f", 0.102, 0.2788, 0.0914], ["O", "8f", 0.1254, 0.1439, 0.6371], ["O", "8f", 0.1405, 0.4311, 0.6374]], "relaxed_in": "r²SCAN+U (U = 1 eV on Cr)", "starting_structure": "a calculated one from the Alexandria database"}, "values": {"filled_shells": {"Bi 6s": {"electrons_per_atom": 1.7, "centre_eV": -8.4, "lower_mark_eV": -10.0, "upper_mark_eV": -1.0}, "Bi 6p": {"electrons_per_atom": 1.4, "centre_eV": -3.99, "lower_mark_eV": -5.9, "upper_mark_eV": -1.5}, "Ga 4s": {"electrons_per_atom": 0.5, "centre_eV": -6.39, "lower_mark_eV": -7.4, "upper_mark_eV": -4.2}, "Ga 4p": {"electrons_per_atom": 0.8, "centre_eV": -4.24, "lower_mark_eV": -5.9, "upper_mark_eV": -2.1}, "Cr 3d": {"electrons_per_atom": 4.0, "centre_eV": -2.08, "lower_mark_eV": -5.0, "upper_mark_eV": -0.2}, "O 2p": {"electrons_per_atom": 5.0, "centre_eV": -3.14, "lower_mark_eV": -5.8, "upper_mark_eV": -1.1}}, "shares_within_0.3_eV_of_the_valence_band_top_percent": {"O 2p": 49, "Cr 3d": 40, "Bi 6s": 4, "Bi 6p": 2, "Ga 4p": 1, "the rest": 3}, "shares_within_0.3_eV_of_the_conduction_band_bottom_percent": {"Cr 3d": 31, "Bi 6p": 30, "O 2p": 15, "Ga 4p": 5, "Ga 4s": 4, "the rest": 15}, "shares_of_the_highest_filled_state_percent": {"O 2p": 53, "Cr 3d": 36, "Bi 6s": 5, "Bi 6p": 2, "Ga 4p": 1, "the rest": 3}, "shares_of_the_lowest_empty_state_percent": {"Cr 3d": 42, "Bi 6p": 22, "O 2p": 11, "Ga 4p": 7, "Ga 4s": 3, "the rest": 14}}, "ground_state": {"method": "r²SCAN+U", "program": "our DFT code", "energy_above_hull_meV_per_atom": 99, "magnetic_order": "antiferromagnetic"}, "run_times": {"this_property": ["Our DFT code, r²SCAN+U single point with density of states (20 atoms, 80 k-points, 704-point k-mesh for the density of states, spin-polarised): 2.3 min on 16 vCPUs (AMD EPYC)."]}}